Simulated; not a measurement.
{"title": "A matched pair for the selective deposition of W: WF₆, with SiMe₃(NMe₂) as the inhibitor, on TiN(100) and on Al₂O₃", "precursor": "WF₆ [tungsten hexafluoride]", "inhibitor": "SiMe₃(NMe₂) [(dimethylamino)trimethylsilane]", "co-reactant": "H₂ [hydrogen]", "series": ["Selective deposition: each precursor, after SiMe₃(NMe₂) [(dimethylamino)trimethylsilane], on two surfaces. The first is bare TiN(100), and the second is amorphous Al₂O₃ with 7.2 OH per nm²", "Selective deposition: WF₆ [tungsten hexafluoride], after each inhibitor, on two surfaces. The first is bare TiN(100), and the second is amorphous Al₂O₃ with 7.2 OH per nm²"], "method": "Plane-wave PAW DFT, on periodic slabs. Learned potentials quenched any glass and proposed the poses and paths, and r²SCAN+rVV10 refined the lowest, so it gives the structures, bond lengths and charges. The other functionals' energies are single points on those structures, with hybrids only where the slab has a gap. A lower pose or path may exist, and only a few sorts of first reaction were searched. On a layer those were up to three sorts at what is left of the surface, and one attack on the inhibitor.", "known_errors": "Such calculations failed our test of whether they predict a measured selectivity. A kinetic rule, which we fixed beforehand, turned their energies into a call of growth on one surface, on the other, or with no selectivity. It was right for 22 of 50 published cases (44%), where always saying “no selectivity” is right for 25. Of the 25 selective cases it got 6 and had 3 backwards, and it called 9 of the other 25 selective. Where all the functionals agreed it was right for 19 of 38. On 24 further cases it got 11, as does that same guess. This tests the slabs, the energies and that rule together, and says nothing of any one energy's accuracy. The simpler comparisons of rates that are given here weren't tested themselves, and neither they nor the methods' agreement should be read as a forecast of whether or where a film grows. Each surface is one small, ideal patch, which is taken to stay as it is. A rate is that of the most reactive site that was found, however scarce, so a face with few such sites can seem as reactive as one with many. Steps, grain boundaries, dirt, later reactions, the precursor's decomposition in the gas and the growth of nuclei are left out, so a ratio of first steps' rates isn't a film's selectivity. This method's transition states missed our check against measurements: r²SCAN+rVV10 put 18 of 19, mostly of small molecules on silicon and metals, lower against the gas than experiments do, and was off by 0.38 eV on average (76% of their mean size, or 3.7 decades in a rate at 250 °C), and rev-vdW-DF2 by 0.30 eV (59%). A second check judged r²SCAN+rVV10's mean errors by pass marks that we fixed beforehand. Its measurements are mostly of small molecules, and its desorptions mostly of weakly bound ones, near 200 K. The 55 free-energy barriers to desorption from metals were 22% off, mostly too high, which passes, but is no better than guessing one value for all (rev-vdW-DF2 was 30% off, mostly too low, and misses). Without Au and Ag r²SCAN+rVV10's error is 32%, which would miss. The 31 on bare oxides and graphite were 18% off, which passes (rev-vdW-DF2 was 29% off, and misses). The 20 prefactors of desorption were 1.5 decades off, mostly too high, which only just passes, but is no better than guessing one value for all. The 16 free-energy barriers to a first reaction on metals were 26% off, mostly too low, which misses (rev-vdW-DF2 was 26% off, mostly too low, and misses). The 14 free-energy barriers to a layer's decomposition on metals were 51% off, mostly too high, which misses, and is no better than guessing one value for all (rev-vdW-DF2 was 50% off, and misses). The worst was four times too high, in a perfect layer that left its fragments no free site, and 3 more layers gave no value. The 10 chances that a precursor reacts at a collision were 4.2 decades off, too high in 8, which misses, and is no better than guessing one value for all (rev-vdW-DF2 was 4.0 decades off, too high in 8, and misses). About half of those references are our estimates from the dose that saturates a face, whereas the calculation is for its best site. The 12 chances that H₂ or CH₄ reacts at a collision with a metal were 1.6 decades off, too high in 12, which passes (rev-vdW-DF2 was 1.0 decades off, too high in 10, and passes). The 43 full layers' densities were 27% off, which misses. On metals the outcome was right for 42 of 43 molecules that react on heating, and 18 of 27 that leave whole, which misses. Another 5 of its slowest cases hadn't ended. No rate was checked for a precursor of Mo, Ru or Hf, on a native oxide, or for any precursor on a layer. The Al₂O₃ slab isn't in its lowest form. The values here count from the slab as it was prepared, unless they say otherwise.", "definitions": "Energies are electronic ones, in eV, with no zero-point term. A binding energy, a top and a reaction energy count from the surface and the molecule apart, and are negative where they lie lower. A reaction's top is its highest saddle, or what stands in for one, and its products may lie higher still. Its barrier is that top above the whole molecule's bound state, as it's given. No barrier was searched between that state and the gas or a path's start, so the desorption barrier is taken as the binding's size. A reaction's values are those of the site where its path was followed, and its product may lie lower at another. A table of the fastest reaction's rates takes each method's own fastest at each temperature. But on a layer each reaction's way in from the gas was followed too, and gives the top where it's the harder step. A layer's loss counts from the intact layer, with any co-reactant apart. It's that of one of the better-held molecules, so a weaker one may go sooner, and the last ones later. A method that has no value for it is given r²SCAN+rVV10's in the fates. Those and the uptakes are a freshly dosed layer's, before any co-reactant. A star marks what is bound to the surface, and ·H a molecule or ligand that has taken up a hydrogen.", "rates": {"about": "Rates are by transition-state theory, from each named method's energies on r²SCAN+rVV10's structures, with a value for each temperature. The spread is the range of the methods' logarithms. rev-vdW-DF2 and optB88-vdW are close kin, so their agreement shows little. Gases are ideal, with their translation, rigid rotation, symmetry number and spin. Calculated vibrations are r²SCAN+rVV10's harmonic ones, of the whole molecule and of the surface's light atoms that it engages. A small imaginary one counts as real, and any under 50 cm⁻¹ is raised to that. Vibrations from the clean face are r²SCAN+rVV10's harmonic ones for the same sort of state without the inhibitor, so they leave out any entropy that crowding takes. Estimated vibrations come from a rule of ours, which turns a gas's rigid motions into soft vibrations and is fitted to calculated ones, so their prefactors are only typical ones. On 919 calculated states, most of them outside that fit, it misses the free energy's thermal part by 12% on average (about 13-fold in a rate at 280 °C), and by far more with bulky ligands, so it's shifted to match a like calculated state where there is one. Every site is taken to cover 0.2 nm², to match the calculated one, to ignore its neighbours and to trap each molecule that strikes it while it's empty. Desorption follows from that by detailed balance. “At once” marks a constant over kT/h, about 10¹³ s⁻¹, where this theory fails and no spread is given. A reaction's rate is how fast an unreacted site is converted for good, if that were its only reaction. A product can fall back until its by-product leaves, or until a further step uses it up, which is assumed to take a second. Only the time that a site spends unreacted is counted, so a rate can exceed that step's. A layer's group that leaves as a molecule counts as lost only once it's in the gas. An H atom that splits off an arriving molecule on a metal is assumed not to return. The rate includes the wait for a molecule, so it can't exceed the collisions, and methods that all reach that limit may still differ on the barrier. Tunnelling, other conformers and a weakly bound molecule's free gliding are left out, so the spread isn't the whole error. These are single steps on an ideal face, and not rates of growth.", "celsius": [250, 400, 550], "pressures_Pa": {"precursor": 10, "inhibitor": 100, "co-reactant": 100}}, "surfaces": {"TiN(100)": {"is": "bare TiN(100)", "work_function_eV": {"r²SCAN+rVV10": 2.79}}, "Al₂O₃": {"is": "amorphous Al₂O₃ with 7.2 OH per nm²", "note": "This is one patch of 1.1 nm² of one glass, whose sites differ from each other and from other patches'.", "slab's_band_edges_from_the_vacuum_eV": {"r²SCAN+rVV10": {"highest_filled": -6.72, "lowest_empty": -2.14}, "HSE06-D3(BJ)": {"highest_filled": -7.6, "lowest_empty": -1.92}}}}, "precursor_on_the_clean_surfaces": {"TiN(100)": {"cell": "1.16 nm², 104 atoms before the gas, 3×3 k-points and 570 eV", "whole_molecule": {"held_by": "1 bond between its W and the face's N and 4 bonds between its F and the face's Ti", "shortest_distances_Å": {"its W to the face's N": 2.05, "its F to the face's Ti": 2.03}, "its_most_stretched_bond": "W–F, by 13%", "bader_charge_of_the_bound_molecule_e": -1.38, "binding_energy_eV": {"r²SCAN+rVV10": -3.66, "rev-vdW-DF2": -2.94, "optB88-vdW": -3.18, "spread": "0.72 eV (20%)"}, "vibrations": "calculated", "desorption": {"log10_prefactor_per_second_at_400_C": 17.7, "log10_rate_constant_per_second": {"r²SCAN+rVV10": [-16.3, -8.7, -3.9], "rev-vdW-DF2": [-9.4, -3.3, 0.5], "optB88-vdW": [-11.7, -5.1, -1.0], "spread": [6.9, 5.4, 4.4]}}}, "fastest_reaction_by_r²SCAN+rVV10_at_400_C": {"equation": "WF₆ → WF₅* + F*", "sort": "scission of its W–F bond", "lengths_at_its_top_Å": {"W–F, parting": 2.82}, "bader_charge_of_the_gas's_atoms_at_its_end_e": -1.73, "barrier_eV": {"r²SCAN+rVV10": 0.54, "rev-vdW-DF2": 0.58, "optB88-vdW": 0.54, "spread": "0.04 eV (7%)"}, "top_eV": {"r²SCAN+rVV10": -3.12, "rev-vdW-DF2": -2.36, "optB88-vdW": -2.65, "spread": "0.76 eV (24%)"}, "reaction_energy_eV": {"r²SCAN+rVV10": -4.99, "rev-vdW-DF2": -4.08, "optB88-vdW": -4.39, "spread": "0.91 eV (18%)"}, "vibrations": "calculated", "log10_prefactor_per_second_at_400_C": 13.1}, "log10_rate_of_the_fastest_reaction_per_site_per_second": {"r²SCAN+rVV10": [4.1, 4.1, 4.0], "rev-vdW-DF2": [4.1, 4.1, 4.0], "optB88-vdW": [4.1, 4.1, 4.0], "spread": [0.0, 0.0, 0.0]}}, "Al₂O₃": {"cell": "1.11 nm², 111 atoms before the gas, 1×1 k-points and 570 eV", "doubts": ["Some of these results are doubtful; see the notes after them."], "whole_molecule": {"held_by": "1 bond between its W and the face's O, 1 bond between its F and the face's Al and 4 hydrogen bonds between its F and the face's H", "shortest_distances_Å": {"its W to the face's O": 1.77, "its F to the face's Al": 1.92, "its F to the face's H": 1.41}, "its_most_stretched_bond": "W–F, by 14%", "bader_charge_of_the_bound_molecule_e": -0.68, "binding_energy_eV": {"r²SCAN+rVV10": -1.97, "rev-vdW-DF2": -1.42, "optB88-vdW": -1.66, "HSE06-D3(BJ)": -1.86, "ωB97M-V": -2.02, "spread": "0.60 eV (30%)"}, "vibrations": "calculated", "desorption": {"log10_prefactor_per_second_at_400_C": 18.4, "log10_rate_constant_per_second": {"r²SCAN+rVV10": [0.9, 4.8, 7.3], "rev-vdW-DF2": [6.2, 8.9, 10.6], "optB88-vdW": [3.9, 7.2, 9.2], "HSE06-D3(BJ)": [1.9, 5.6, 7.9], "ωB97M-V": [0.4, 4.5, 7.0], "spread": [5.8, 4.4, 3.6]}}}, "fastest_reaction_by_r²SCAN+rVV10_at_400_C": {"equation": "O–H* + WF₆ → O–WF₅* + HF", "doubts": ["Its top is the highest structure on the lowest way through all that DFT's search calculated, and may be no true saddle.", "Some of these results are doubtful; see the notes after them."], "sort": "exchange of its F with the face's O–H", "lengths_at_its_top_Å": {"O–H, parting": 1.32, "H–F, forming": 1.05, "W–O, forming": 1.91}, "barrier_eV": {"r²SCAN+rVV10": 1.33, "rev-vdW-DF2": 1.09, "optB88-vdW": 1.16, "HSE06-D3(BJ)": 1.29, "ωB97M-V": 1.48, "spread": "0.39 eV (29%)"}, "top_eV": {"r²SCAN+rVV10": -0.64, "rev-vdW-DF2": -0.33, "optB88-vdW": -0.5, "HSE06-D3(BJ)": -0.57, "ωB97M-V": -0.54, "spread": "0.31 eV (48%)"}, "reaction_energy_with_the_by_product_in_the_gas_eV": {"r²SCAN+rVV10": -1.24, "rev-vdW-DF2": -1.05, "optB88-vdW": -1.21, "HSE06-D3(BJ)": -1.45, "ωB97M-V": -1.34, "spread": "0.40 eV (32%)"}, "desorption_barrier_of_the_by_product_eV": {"r²SCAN+rVV10": 0.55, "rev-vdW-DF2": 0.49, "optB88-vdW": 0.52, "HSE06-D3(BJ)": 0.48, "ωB97M-V": 0.48, "spread": "0.07 eV (13%)"}, "vibrations": "calculated", "log10_prefactor_per_second_at_400_C": 13.9, "notes_on_the_results": {"doubts": ["An approximate top stands in for its transition state, so its rate is rough."]}}, "log10_rate_of_the_fastest_reaction_per_site_per_second": {"r²SCAN+rVV10": [1.8, 3.5, 2.9], "rev-vdW-DF2": [2.1, 1.5, 1.1], "optB88-vdW": [3.2, 2.7, 2.1], "HSE06-D3(BJ)": [2.2, 3.2, 2.5], "ωB97M-V": [0.4, 2.9, 2.4], "spread": [2.8, 2.0, 1.8]}, "other_reactions": [{"equation": "WF₆ → WF₅* + F*", "doubts": ["Some of these results are doubtful; see the notes after them."], "r²SCAN+rVV10": {"top_eV": -1.46, "reaction_energy_eV": -1.61}, "notes_on_the_results": {"doubts": ["At 400 °C its product mostly falls back.", "Its saddle is very loose, or another motion's."]}}], "notes_on_the_results": {"doubts": ["2 of the face's protons moved to, or well towards, another atom under the bound molecule. The binding includes that, and no barrier to it was searched for."]}}}, "inhibitor_on_the_clean_surfaces": {"TiN(100)": {"cell": "1.16 nm², 104 atoms before the gas, 3×3 k-points and 510 eV", "whole_molecule": {"held_by": "1 bond between its N and the face's Ti", "shortest_distances_Å": {"its N to the face's Ti": 2.53}, "its_most_stretched_bond": "Si–N, by 3%", "bader_charge_of_the_bound_molecule_e": -0.07, "binding_energy_eV": {"r²SCAN+rVV10": -1.21, "rev-vdW-DF2": -0.98, "optB88-vdW": -1.16, "spread": "0.23 eV (19%)"}, "vibrations": "calculated", "desorption": {"log10_prefactor_per_second_at_400_C": 19.1, "log10_rate_constant_per_second": {"r²SCAN+rVV10": [8.7, 11.0, 12.5], "rev-vdW-DF2": [10.9, 12.7, "at once"], "optB88-vdW": [9.2, 11.4, 12.8], "spread": [2.2, 1.7, null]}}}, "fastest_reaction_by_r²SCAN+rVV10_at_400_C": {"equation": "SiMe₃(NMe₂) → C₅H₁₄NSi* + H*, by C–H scission, on the face's metal atoms", "doubts": ["Some of these results are doubtful; see the notes after them."], "sort": "scission of one of its C–H bonds on the face's metal atoms", "lengths_at_its_top_Å": {"C–H, parting": 1.67}, "bader_charge_of_the_gas's_atoms_at_its_end_e": -1.1, "barrier_eV": {"r²SCAN+rVV10": 1.55, "rev-vdW-DF2": 1.55, "optB88-vdW": 1.56, "spread": "0.01 eV (1%)"}, "top_eV": {"r²SCAN+rVV10": 0.33, "rev-vdW-DF2": 0.57, "optB88-vdW": 0.41, "spread": "0.24 eV (73%)"}, "vibrations": "calculated", "log10_prefactor_per_second_at_400_C": 12.4, "notes_on_the_results": {"doubts": ["By r²SCAN+rVV10 at 400 °C its H could return within a second, so its rate holds only if that H is carried off."]}}, "log10_rate_of_the_fastest_reaction_per_site_per_second": {"r²SCAN+rVV10": [-4.5, -3.9, -3.4], "rev-vdW-DF2": [-6.7, -5.6, -4.9], "optB88-vdW": [-5.1, -4.4, -3.9], "spread": [2.2, 1.7, 1.5]}, "other_reactions": [{"equation": "SiMe₃(NMe₂) → C₅H₁₄NSi* + H*, by C–H scission, with the H going to the face's N", "r²SCAN+rVV10": {"top_eV": -0.11}, "notes_on_the_results": {"doubts": ["At 400 °C its product mostly falls back."]}}, {"equation": "SiMe₃(NMe₂) → SiMe₃* + NMe₂*", "r²SCAN+rVV10": {"top_eV": 0.04}, "notes_on_the_results": {"doubts": ["At 400 °C its product mostly falls back."]}}]}, "Al₂O₃": {"cell": "1.11 nm², 111 atoms before the gas, 1×1 k-points and 540 eV", "whole_molecule": {"held_by": "1 bond between its N and the face's Al", "shortest_distances_Å": {"its N to the face's Al": 2.11}, "its_most_stretched_bond": "Si–N, by 6%", "bader_charge_of_the_bound_molecule_e": 0.01, "binding_energy_eV": {"r²SCAN+rVV10": -1.18, "rev-vdW-DF2": -1.04, "optB88-vdW": -1.27, "HSE06-D3(BJ)": -1.15, "ωB97M-V": -1.3, "spread": "0.26 eV (22%)"}, "vibrations": "calculated", "desorption": {"log10_prefactor_per_second_at_400_C": 19.9, "log10_rate_constant_per_second": {"r²SCAN+rVV10": [10.2, 12.4, "at once"], "rev-vdW-DF2": [11.6, "at once", "at once"], "optB88-vdW": [9.4, 11.7, 13.2], "HSE06-D3(BJ)": [10.5, 12.6, "at once"], "ωB97M-V": [9.1, 11.5, 13.0], "spread": [2.5, null, null]}}}, "fastest_reaction_by_r²SCAN+rVV10_at_400_C": {"equation": "O–H* + SiMe₃(NMe₂) → O–SiMe₃* + HNMe₂", "doubts": ["Some of these results are doubtful; see the notes after them."], "sort": "exchange of its NMe₂ with the face's O–H", "lengths_at_its_top_Å": {"O–H, parting": 1.99, "H–N, forming": 1.04, "Si–O, forming": 2.71}, "barrier_eV": {"r²SCAN+rVV10": 0.79, "rev-vdW-DF2": 0.74, "optB88-vdW": 0.76, "HSE06-D3(BJ)": 0.78, "ωB97M-V": 0.87, "spread": "0.13 eV (16%)"}, "top_eV": {"r²SCAN+rVV10": -0.39, "rev-vdW-DF2": -0.3, "optB88-vdW": -0.51, "HSE06-D3(BJ)": -0.37, "ωB97M-V": -0.43, "spread": "0.21 eV (54%)"}, "reaction_energy_with_the_by_product_in_the_gas_eV": {"r²SCAN+rVV10": -1.04, "rev-vdW-DF2": -0.95, "optB88-vdW": -1.1, "HSE06-D3(BJ)": -1.12, "ωB97M-V": -1.07, "spread": "0.17 eV (16%)"}, "desorption_barrier_of_the_by_product_eV": {"r²SCAN+rVV10": 0.86, "rev-vdW-DF2": 0.82, "optB88-vdW": 0.94, "HSE06-D3(BJ)": 0.86, "ωB97M-V": 0.81, "spread": "0.13 eV (15%)"}, "vibrations": "calculated", "log10_prefactor_per_second_at_400_C": 13.1, "notes_on_the_results": {"doubts": ["Its saddle is very loose, or another motion's."]}}, "log10_rate_of_the_fastest_reaction_per_site_per_second": {"r²SCAN+rVV10": [0.5, 0.0, -0.3], "rev-vdW-DF2": [-0.4, -0.7, -0.9], "optB88-vdW": [1.6, 0.9, 0.4], "HSE06-D3(BJ)": [0.3, -0.2, -0.5], "ωB97M-V": [0.9, 0.3, -0.1], "spread": [2.0, 1.6, 1.3]}, "other_reactions": [{"equation": "SiMe₃(NMe₂) → SiMe₃* + NMe₂*", "r²SCAN+rVV10": {"top_eV": 0.2}, "notes_on_the_results": {"doubts": ["At 400 °C its product mostly falls back."]}}]}}, "inhibitor_layers": {"TiN(100)": {"form": "a layer of SiC₅H₁₄N from SiMe₃(NMe₂), held by C–Ti and N–Ti bonds (SiMe₃(NMe₂) → SiC₅H₁₄N* + ½ H₂)", "doubts": ["Some of these results are doubtful; see the notes after them."], "molecules_in_the_cell": 4, "molecules_per_nm2": 2.2, "height_Å": 5.5, "bonds_to_the_face": {"C–Ti": {"for_each_molecule": 1.0, "mean_Å": 2.22}, "N–Ti": {"for_each_molecule": 1.0, "mean_Å": 2.41}}, "share_of_the_face_hidden_from_above": 0.92, "widest_opening_from_above_Å": 1.5, "widest_opening_with_one_missing_Å": 5.3, "energy_of_adding_the_first_eV": {"r²SCAN+rVV10": -0.99, "rev-vdW-DF2": -0.67, "optB88-vdW": -0.88, "spread": "0.32 eV (32%)"}, "notes_on_the_results": {"doubts": ["By r²SCAN+rVV10 this form wouldn't be taken up in 100 s at 100 Pa and then stay for a second, between 100 and 300 °C, so the layer may not form.", "The program warned of the cell with 1 molecule (density in vacuum).", "The program warned of the cell with 2 molecules (density in vacuum).", "The program warned of the cell with 3 molecules (density in vacuum).", "The program warned of the cell with 4 molecules (density in vacuum).", "The program warned of the cell with 5 molecules (density in vacuum).", "The program warned of the layer with a hole (density in vacuum)."]}}, "Al₂O₃": {"form": "a layer of SiC₃H₉ from SiMe₃(NMe₂), held by Si–O bonds, in place of some of the face's H (SiMe₃(NMe₂) + H* → SiC₃H₉* + C₂H₇N)", "molecules_in_the_cell": 3, "molecules_per_nm2": 2.7, "height_Å": 3.8, "bonds_to_the_face": {"Si–O": {"for_each_molecule": 1.0, "mean_Å": 1.63}}, "share_of_the_face_hidden_from_above": 0.8, "widest_opening_from_above_Å": 3.7, "widest_opening_with_one_missing_Å": 4.5, "face's_protons_left_in_the_cell": {"O–H": 5}, "energy_of_adding_the_first_eV": {"r²SCAN+rVV10": -1.11, "rev-vdW-DF2": -0.98, "optB88-vdW": -1.13, "HSE06-D3(BJ)": -1.21, "ωB97M-V": -1.12, "spread": "0.23 eV (21%)"}, "loss_by_heat": {"equation": "C₃H₉OSi* + H* → C₃H₁₀OSi", "top_eV": {"r²SCAN+rVV10": 0.56, "rev-vdW-DF2": 0.49, "optB88-vdW": 0.5, "HSE06-D3(BJ)": 0.61, "ωB97M-V": 0.6, "spread": "0.12 eV (21%)"}, "reaction_energy_with_the_by_product_in_the_gas_eV": {"r²SCAN+rVV10": 1.61, "rev-vdW-DF2": 1.56, "optB88-vdW": 1.82, "HSE06-D3(BJ)": 1.65, "ωB97M-V": 1.65, "spread": "0.26 eV (16%)"}, "vibrations": "calculated", "log10_rate_per_molecule_per_second": {"r²SCAN+rVV10": [4.3, 7.5, 9.4], "rev-vdW-DF2": [4.7, 7.9, 9.7], "optB88-vdW": [2.3, 6.0, 8.3], "HSE06-D3(BJ)": [3.9, 7.2, 9.1], "ωB97M-V": [3.8, 7.2, 9.2], "spread": [2.4, 1.9, 1.4]}}, "loss_by_H₂": {"equation": "C₃H₉OSi* + H₂ → C₃H₁₀OSi + H*", "top_eV": {"r²SCAN+rVV10": 1.91, "rev-vdW-DF2": 1.88, "optB88-vdW": 1.98, "HSE06-D3(BJ)": 1.87, "ωB97M-V": 2.05, "spread": "0.18 eV (9%)"}, "reaction_energy_with_the_by_product_in_the_gas_eV": {"r²SCAN+rVV10": 2.01, "rev-vdW-DF2": 1.84, "optB88-vdW": 2.13, "HSE06-D3(BJ)": 1.99, "ωB97M-V": 2.03, "spread": "0.29 eV (14%)"}, "vibrations": "calculated", "log10_rate_per_molecule_per_second": {"r²SCAN+rVV10": [-15.1, -11.0, -8.3], "rev-vdW-DF2": [-14.9, -10.7, -8.1], "optB88-vdW": [-15.8, -11.5, -8.7], "HSE06-D3(BJ)": [-14.8, -10.7, -8.1], "ωB97M-V": [-16.5, -12.0, -9.2], "spread": [1.7, 1.3, 1.1]}}}}, "precursor_on_a_full_layer": {"TiN(100)": "It wasn't calculated, since this layer isn't shown to stay at any of these temperatures, by any of the methods.", "Al₂O₃": {"note": "These take the layer as given, though r²SCAN+rVV10 doesn't show it to stay at 250 or 400 or 550 °C.", "cell": "1.11 nm², with 147 atoms in the slab and its layer, 1×1 k-points and a cutoff of 570 eV", "whole_molecule": {"held_by": "hydrogen bonding of its F to the face's H", "shortest_distances_Å": {"its F to the face's H": 2.13}, "height_of_its_W_above_the_undisturbed_layer's_highest_heavy_atom_Å": -1.5, "bader_charge_of_the_bound_molecule_e": -0.09, "binding_energy_eV": {"r²SCAN+rVV10": -0.46, "rev-vdW-DF2": -0.21, "optB88-vdW": -0.52, "HSE06-D3(BJ)": -0.46, "spread": "0.31 eV (67%)"}, "vibrations": "estimated", "desorption": {"log10_prefactor_per_second_at_400_C": 15.5, "log10_rate_constant_per_second": {"r²SCAN+rVV10": [12.4, 13.1, "at once"], "rev-vdW-DF2": ["at once", "at once", "at once"], "optB88-vdW": [11.8, 12.7, 13.2], "HSE06-D3(BJ)": [12.4, 13.1, "at once"]}}}, "fastest_reaction_by_r²SCAN+rVV10_at_400_C": {"equation": "O–[C₃H₉Si]* + WF₆ → O–WF₅* + [C₃H₉Si]F, where the inhibitor's group is in square brackets", "sort": "an attack across the Si–O bond that anchors the inhibitor", "lengths_at_its_top_Å": {"Si–O, parting": 2.07, "Si–F, forming": 1.84, "W–O, forming": 1.91}, "barrier_eV": {"r²SCAN+rVV10": 0.9, "rev-vdW-DF2": 1.05, "optB88-vdW": 1.11, "HSE06-D3(BJ)": 1.12, "spread": "0.22 eV (24%)"}, "top_eV": {"r²SCAN+rVV10": 0.44, "rev-vdW-DF2": 0.84, "optB88-vdW": 0.59, "HSE06-D3(BJ)": 0.67, "spread": "0.40 eV (91%)"}, "reaction_energy_with_the_by_product_in_the_gas_eV": {"r²SCAN+rVV10": -1.05, "rev-vdW-DF2": -0.96, "optB88-vdW": -0.95, "HSE06-D3(BJ)": -1.07, "spread": "0.12 eV (11%)"}, "desorption_barrier_of_the_by_product_eV": {"r²SCAN+rVV10": 0.73, "rev-vdW-DF2": 0.57, "optB88-vdW": 0.89, "HSE06-D3(BJ)": 0.78, "spread": "0.32 eV (44%)"}, "vibrations": "calculated and estimated", "log10_prefactor_per_second_at_400_C": 10.5}, "log10_rate_of_the_fastest_reaction_per_site_per_second": {"r²SCAN+rVV10": [-6.4, -5.2, -4.5], "rev-vdW-DF2": [-10.2, -8.2, -6.9], "optB88-vdW": [-7.9, -6.4, -5.4], "HSE06-D3(BJ)": [-8.6, -6.9, -5.9], "spread": [3.8, 3.0, 2.4]}, "other_reactions": [{"equation": "O–H* + WF₆ → O–WF₅* + HF", "doubts": ["Some of these results are doubtful; see the notes after them."], "r²SCAN+rVV10": {"top_eV": 0.9, "reaction_energy_with_the_by_product_in_the_gas_eV": 0.12}, "notes_on_the_results": {"doubts": ["Other bonds changed too, or an inhibitor was pushed up, and the energies include that."]}}, {"equation": "WF₆ → WF₅* + F*", "doubts": ["Some of these results are doubtful; see the notes after them."], "r²SCAN+rVV10": {"top_eV": 0.74, "reaction_energy_eV": 0.64}, "notes_on_the_results": {"doubts": ["At 400 °C its product mostly falls back.", "Other bonds changed too, or an inhibitor was pushed up, and the energies include that."]}}]}}, "precursor_on_a_layer_with_one_molecule_missing": {"TiN(100)": "It wasn't calculated, since this layer isn't shown to stay at any of these temperatures, by any of the methods."}, "comparison": {"about": "These are calculated steps on ideal slabs, and no forecast of whether or where a film grows, even where the methods agree. A rule that we built on such steps called 22 of 50 published cases of selective deposition rightly (44%), where always saying “no selectivity” gets 25. What follows comes from the same states as the rates above. The precursor's uptake is how often an empty site gains it for at least a second. Where the bound molecule stays that long, every collision is assumed to count, less any that a calculated saddle before that state turns back. Otherwise it's the collisions times the chance of its likeliest reaction that leaves its central atom there. It has a range where a product can fall back or carry that atom off, or where the whole molecule, if it ignored its neighbours, would fill most sites but leaves within a second, as the further step that uses that state up takes a second or no time. Where r²SCAN+rVV10 has a by-product leave within that second, its calculated exit is the further step, and gives no range. By our own criterion the inhibitor stays where a lone molecule takes the layer's form within 100 s at 100 Pa, and then can't return to the gas within a second. A form that loses an H to a metal, or an acidic one to a bare metallic nitride's N or a metal's adsorbed O (whose hop to the metal is assumed), stays instead unless it's over 0.2 eV uphill in free energy, with that H adsorbed or gone as H₂ at 0.1 Pa, and always where we lack the H's energy. The layer is then taken to be complete, unless heat removes one of its molecules, or takes one over the top of a scission on a metal (other than a β hydrogen's), within a second, which may only thin it, and the precursor then has no rate. Nor has it where a form that wouldn't last crosses such a top, or loses one of two fragments other than H, sooner than it returns to the gas. Otherwise, where no form stays the surface is taken to be clean, though a few molecules may still break there, and where only another form does, whose layer wasn't calculated, the precursor has no rate. A layer is full by our own cut-off on what a further molecule gains, and a missing molecule's site is as it was before the inhibitor came. Further bonds, cross-links and reactions of a molecule's leftover ligands are left out, and only a few sorts of loss were searched. A form that has given off a by-product is assumed not to return, though on a hydroxylated oxide it might, by taking a neighbouring OH's proton.", "the_inhibitor's_fate": {"TiN(100)": {"r²SCAN+rVV10": ["reacts too slowly to stay", "reacts too slowly to stay", "reacts too slowly to stay"], "rev-vdW-DF2": ["reacts too slowly to stay", "doesn't stay", "doesn't stay"], "optB88-vdW": ["reacts too slowly to stay", "reacts too slowly to stay", "doesn't stay"]}, "Al₂O₃": {"r²SCAN+rVV10": ["thins or decomposes", "thins or decomposes", "thins or decomposes"], "rev-vdW-DF2": ["thins or decomposes", "thins or decomposes", "thins or decomposes"], "optB88-vdW": ["thins or decomposes", "thins or decomposes", "thins or decomposes"], "HSE06-D3(BJ)": ["thins or decomposes", "thins or decomposes", "thins or decomposes"], "ωB97M-V": ["thins or decomposes", "thins or decomposes", "thins or decomposes"]}}, "log10_of_the_precursor's_uptake_on_TiN(100)_over_that_on_Al₂O₃": {"without the inhibitor": {"r²SCAN+rVV10": [0.1, 0.5, "0.0 to 1.1"], "rev-vdW-DF2": ["0.0 to 2.0", "0.0 to 2.6", "0.1 to 2.9"], "optB88-vdW": [0.6, "0.0 to 1.4", "0.0 to 1.9"], "spread": [1.9, 2.1, 1.8]}}, "at_400_C": {"the inhibitor": "By r²SCAN+rVV10, on TiN(100) the inhibitor reacts too slowly to stay, and on Al₂O₃ it thins or decomposes. On TiN(100) the inhibitor would react in about 10^3.9 s, so a longer dose or a slightly lower barrier would leave some of it. On Al₂O₃ heat removes a better-held molecule of the layer in about 10^-8 s (C₃H₉OSi* + H* → C₃H₁₀OSi, +1.6 eV). What that leaves can differ from the calculated gap.", "without the inhibitor": "By r²SCAN+rVV10, on TiN(100) the precursor binds by 3.7 eV and stays, and is assumed to be taken up at every collision, which is an upper limit, as any barrier on its way in is left out. On Al₂O₃ the precursor is taken up by reacting (O–H* + WF₆ → O–WF₅* + HF), at very roughly 10^4 s⁻¹. On Al₂O₃ the top is approximate, so the rate is rough. On Al₂O₃ part of that reaction's way has no calculated top, so the rate may be too high. Its calculated uptake is within tenfold on the two by r²SCAN+rVV10, but left undecided between the two by rev-vdW-DF2 and optB88-vdW. It's over 1 s⁻¹ on both by all 3 methods."}}, "run_times": {"about": "Measured hours of all the calculations that this pair draws on, most of which other records share. A card is a GPU.", "programs": ["dft", "dft", "PET-MAD-S 1.6.0", "simple-dftd3 1.7"], "r²SCAN+rVV10": {"core_hours": 824.38}, "rev-vdW-DF2": {"core_hours": 58.05}, "optB88-vdW": {"core_hours": 71.4}, "HSE06-D3(BJ)": {"core_hours": 37.14, "card_hours": 0.12}, "ωB97M-V": {"core_hours": 63.84, "card_hours": 0.18}, "searches, and other runs": {"core_hours": 618.33, "card_hours": 0.27}}}